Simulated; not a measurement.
{"formula": "TaNb15", "space_group": "Cmmm", "property": "optical response and colour of a metal", "method": {"name": "r²SCAN", "program": "dft", "known_error": "In our tests on 21 metals, its reflectance near 633 nm missed the measured one by 4 percentage points in the median, but by 19 to 28 in copper, TiN and AuAl₂, and in an earlier test by 38 in VN."}, "notes": ["The spectrum is that of independent particles, without local fields or spin–orbit coupling. The free electrons' damping isn't calculated, but taken as 0.1 eV. The transitions between bands are smeared by 0.1 eV, and their lifetimes, which would smooth peaks and dips, are left out.", "A reflectance is a flat surface's at normal incidence, and the colour is that of its mirror reflection in daylight. They and ε are means over polarisations. The film is free-standing and has that mean ε, and the sunlight is AM1.5G. The sphere is far smaller than the wavelength, and a value for a range is a mean over photon energy. The dip is the lowest clear local minimum from 390 to 750 nm, and its place is only rough.", "The lowest plasmon is taken as the first energy at which ε₁ rises through zero with an ε₂ under 2, or under 5 if that zero is sharp. The strongest peak of energy loss can lie far higher. Over 8 eV ε₁ often grazes zero, so the plasmon can be many eV wide, and another zero could have counted. Its energy hasn't been tested against measurement."], "values": {"unscreened_plasma_energy_of_free_electrons_eV": 7.94, "least_unscreened_plasma_energy_over_polarisations_eV": 7.49, "polarisation_of_plasmon_and_onset": "along a", "lowest_plasmon_eV": 10.52, "interband_onset_eV": null, "reflectance_percent": {"450 nm": 57, "550 nm": 53, "633 nm": 53, "650 nm": 54}, "permittivity_at_633_nm": {"ε1": -1.8, "ε2": 17}, "dip_in_reflectance": {"wavelength_nm": 580, "reflectance_percent": 52}, "interband_ε2": {"0.5 eV": 15, "0.75 eV": 6.8, "1 eV": 7.8, "1.25 eV": 11, "1.5 eV": 13, "2 eV": 17, "3 eV": 19, "5 eV": 22}, "plasmonic_quality_−ε1/ε2_at_633_nm": 0.1, "colour_CIELAB": {"L*": 78, "a*": 2, "b*": -3, "C*": 4}, "sunlight_absorbed_by_an_opaque_piece_percent": 31, "daylight_through_a_10_nm_film_percent": 23, "width_of_hyperbolic_range_eV": 0.0, "absorption_of_a_small_sphere_in_water_um2_per_um3": {"400 to 700 nm": 13, "700 to 1350 nm": 4.6}, "mean_interband_ε2_from_800_to_2500_nm": 9.7}, "structure": {"cell": {"a": 6.61, "b": 9.327, "c": 9.354}, "sites": [["Ta", "2a", 0, 0, 0], ["Nb", "2b", 0.5, 0, 0], ["Nb", "2c", 0.5, 0, 0.5], ["Nb", "2d", 0, 0, 0.5], ["Nb", "4e", 0.25, 0.25, 0], ["Nb", "4f", 0.25, 0.25, 0.5], ["Nb", "8n", 0, 0.2483, 0.2481], ["Nb", "8o", 0.2514, 0, 0.2512]], "relaxed_in": "r²SCAN", "starting_structure": "a guess, made by putting other elements into another crystal's structure, and relaxing or resizing it with learned potentials"}, "ground_state": {"method": "r²SCAN", "program": "dft", "energy_above_hull_meV_per_atom": 1, "magnetic_order": "none"}, "notes_on_the_results": {"notes": ["The free electrons' plasma energy is 7.94 eV (8.5 along a, 7.8 along b and 7.5 along c). The plasmon is given for light polarised along a, where the crystal conducts best. That polarisation's ε₁ first rises through zero at 2.10 eV, but with an ε₂ of 18 that is too damped to count as a plasmon. The lowest zero that is sharp, or has little loss, is the plasmon at 10.52 eV.", "Up to 8 eV, the mean ε₂ of the transitions between bands has local peaks of 22 at 2.7 eV and 28 at 4.8 eV. For light polarised along a, the ε₂ of the transitions between bands is already over 1 at 0.3 eV, the lowest energy that is looked at, so no onset is given. A clear window, in which it stays under 1 just above the plasmon, is looked for only where the plasmon lies under 5 eV.", "Between 0.5 and 5 eV, a small sphere of it in water absorbs with its most prominent peak at 4.08 eV, where its cross-section for each volume is 27 μm² per μm³ and ε is 1.3 + 15i. The sphere's plasmon needs ε₁ near −3.5 and a small ε₂."]}, "run_times": {"this_property": ["r²SCAN single point with independent-particle optics (16 atoms, 240 k-points, 120-point k-mesh for the optics, 275 bands, k·p interpolation between the k-points): 1.7 min on 16 vCPUs (AMD EPYC)."]}}